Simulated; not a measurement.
{"formula": "Hf2TiPdN", "space_group": "P4/mmm", "property": "magnetic ground state among collinear orders", "method": {"name": "r²SCAN", "program": "dft", "known_error": "On metals with no moment on V to Ni or in an f shell in our tests, it told rightly whether a magnet has a net moment or is an antiferromagnet in 4 of 7, gave moments to 7 of 18 that have no magnetic order, and made weak magnets' moments several times too large. Its competing phases and elements may have used any of our builds. Put on one zero, their energies agreed within 0.13 meV per atom in nine of ten, but about one magnetic run in fifty ended in another state."}, "notes": ["The values leave out spin–orbit coupling."], "structure": {"cell": {"a": 4.375, "c": 4.1}, "sites": [["Hf", "2e", 0, 0.5, 0.5], ["Ti", "1a", 0, 0, 0], ["Pd", "1c", 0.5, 0.5, 0], ["N", "1b", 0, 0, 0.5]], "relaxed_in": "r²SCAN", "starting_structure": "a calculated one from the Alexandria database"}, "values": {"magnetic_order": "none", "kind_of_order_is_decided_in_this_method": true, "net_moment_μB_per_formula_unit": 0.0}, "ground_state": {"method": "r²SCAN", "program": "dft", "energy_above_hull_meV_per_atom": 104}, "notes_on_the_results": {"notes": ["No lower state came from starting with parallel or opposed spins. The first, coarse run had moments, which died in the relaxation."]}}